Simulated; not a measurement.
{"material": "ScPd on 4H-SiC(0001)", "family": "contacts to silicon carbide", "design": {"semiconductor": "4H-SiC", "face": "(0001)", "contact": "ScPd"}, "name": "ScPd on 4H-SiC(0001)", "semiconductor": "4H-SiC", "semiconductor_face": "(0001)", "contact": "ScPd", "contact_structure": "relaxed from COD 1523179", "contact_space_group": "Pm-3m", "spin": "none, so any magnetic order is left out", "terminating_element": null, "segregated_element": null, "method": "Periodic cells of alternating semiconductor and contact, each with two interfaces and its own orientation of the contact, which takes the strain. The learned potential PET-MAD chose each cell's endings and arrangement. Our DFT code then relaxed all but the semiconductor's middle in r²SCAN (PAW, 480 eV). A barrier joins r²SCAN's Fermi level to the bulk's HSE06 band edges through the electrostatic potential in that middle, with spin–orbit coupling in the valence edge. It is the named face's, and the interface energy is the mean of that face's and the opposite one's. The interface energy is against the bulk semiconductor and the strained contact, whose strain energy is the learned potential's, at the chemical potentials given, which are in the middle of any range that is left free, and against the pure element for any added atoms. That with no reservoir has each cell at the potentials that favour it least, of those that the two crystals allow. A relaxation has settled once its forces are under 0.12 eV/Å and the next step promises under 0.03 eV, or once they are under 0.35 eV/Å and two steps have gained under 0.03 eV.", "check_against_measurements": {"summary": "This method failed its comparison with measurements on such contacts. Against 8 published barriers of cleanly laid or reacted contacts on bare 6H-SiC, it was 0.39 eV off (root mean square), and 0.18 eV too high on average. Seven more, on oxygen-covered 3C-SiC, were 0.71 eV too low. Over all 15, the difference between two contacts was 0.51 eV off, which is worse than the 0.41 eV of predicting none, and had the right sign in only 12 of 23 pairs that differ by 0.2 eV or more. Most compounds, and interface energies, are unchecked. The calculated gaps are 0.11 to 0.14 eV under the measured ones in Hara's thesis (Kyoto University). So these values are this method's, and aren't known to be a real contact's.", "properties": {}}, "notes": ["on this polar face the barrier is rough, as the potential's slope in the semiconductor's middle is followed in a straight line to the face", "every interface is clean and at 0 K; the search lets the outer 3 to 4 Å of each crystal mix, which for a reactive metal can take up most or all of the contact, as that may be only 11 Å thick", "the search is short and can miss the lowest arrangement, and the barriers have no image lowering or band bending", "the k-mesh is shifted to leave out the zone's centre, so states at a band's very edge aren't sampled; a negative barrier means that the Fermi level lies in the band, and its size is rough", "VASP supplied the band edges' small steps from the k-mesh to the true extrema, and the spin–orbit shift", "the search could add or remove outer atoms, so the element that meets the contact needn't be the one that usually ends this face"], "electron_barrier_eV": 1.22, "hole_barrier_eV": 1.91, "hse06_band_gap_eV": 3.14, "interface_energy_J_per_m2": 1.57, "interface_energy_with_no_reservoir_J_per_m2": 1.99, "values_are": "means over the cells", "cells_without_a_result": 0, "barrier_standard_error_eV": 0.19, "barrier_standard_error_is": "from these cells' scatter", "chemical_potentials_against_the_elements_eV": {"Si": -0.36, "C": -0.36, "Sc": -0.93, "Pd": -0.93}, "cells": [{"contact_face": "(111)", "contact_strains_percent": [-0.9, -0.9], "area_angstrom2": 73.7, "formula": "C72Pd28Sc27Si80", "electron_barrier_eV": 1.42, "hole_barrier_eV": 1.72, "interface_energy_J_per_m2": 1.58, "rough_electron_barrier_at_the_opposite_face_eV": 2.37, "k_mesh": [4, 4, 1], "largest_force_eV_per_angstrom": 0.066, "relaxation_settled": true, "thickest_mixed_layer_angstrom": 0.3, "contact_atoms": 55, "contact_atoms_over_3.6_angstrom_from_the_semiconductors": 35, "structure_from_the_learned_potential": {"lattice_angstrom": [[9.227, 0.0, 0.0], [-4.614, 7.991, 0.0], [-0.79, 3.163, 35.661]], "species": ["Pd", "Pd", "Pd", "Pd", "Sc", "Sc", "Sc", "Sc", "Pd", "Pd", "Pd", "Pd", "Sc", "Sc", "Sc", "Si", "Si", "Si", "Si", "Si", "Si", "C", "C", "C", "C", "C", "C", "C", "C", "C", "Si", "Si", "Si", "Si", "Si", "Si", "Si", "Si", "Si", "C", "C", "C", "C", "C", "C", "C", "C", "C", "Si", "Si", "Si", "Si", "Si", "Si", "Si", "Si", "Si", "C", "C", "C", "C", "C", "C", "C", "C", "C", "Si", "Si", "Si", "Si", "Si", "Si", "Si", "Si", "Si", "C", "C", "C", "C", "C", "C", "C", "C", "C", "Si", "Si", "Si", "Si", "Si", "Si", "Si", "Si", "Si", "C", "C", "C", "C", "C", "C", "C", "C", "C", "Si", "Si", "Si", "Si", "Si", "Si", "Si", "Si", "Si", "C", "C", "C", "C", "C", "C", "C", "C", "C", "Si", "Si", "Si", "Si", "Si", "Si", "Si", "Si", "Si", "C", "C", "C", "C", "C", "C", "C", "C", "C", "Si", "Si", "Si", "Si", "Si", "Si", "Si", "Si", "Si", "C", "C", "C", "C", "C", "C", "C", "C", "C", "Si", "Si", "Si", "Si", "Si", "Si", "Si", "Si", "Si", "Pd", "Si", "Si", "Pd", "Pd", "Pd", "Sc", "Sc", "Sc", "Sc", "Pd", "Pd", "Pd", "Pd", "Sc", "Sc", "Sc", "Sc", "Pd", "Pd", "Pd", "Pd", "Sc", "Sc", "Sc", "Sc", "Pd", "Pd", "Pd", "Pd", "Sc", "Sc", "Sc", "Sc", "Pd", "Pd", "Pd", "Pd", "Sc", "Sc", "Sc", "Sc"], "cartesian_positions_angstrom": [[3.081, 3.548, -13.535], [0.81, 7.568, -13.308], [-1.547, 3.5, -13.33], [-3.893, 7.566, -13.324], [-1.543, 6.208, -12.764], [5.26, 2.283, -12.027], [0.892, 2.286, -12.021], [3.072, 6.071, -12.025], [7.695, 0.885, -11.84], [3.073, 0.68, -11.673], [0.592, 4.976, -11.676], [5.545, 4.973, -11.69], [-1.542, 4.043, -10.186], [0.336, 7.292, -10.18], [-3.415, 7.29, -10.18], [1.844, 4.258, -9.771], [4.302, 4.256, -9.776], [3.07, 2.126, -9.771], [-0.297, 1.598, -9.632], [6.454, 1.597, -9.635], [3.076, 7.446, -9.633], [0.008, 7.107, -7.936], [-3.086, 7.107, -7.938], [-1.539, 4.427, -7.942], [3.074, 1.787, -7.883], [4.602, 4.432, -7.888], [1.548, 4.432, -7.883], [-0.006, 1.77, -7.775], [3.075, 7.108, -7.775], [6.157, 1.77, -7.777], [-1.539, 6.213, -7.365], [-0.024, 3.572, -7.27], [4.606, 0.856, -7.269], [6.174, 3.572, -7.271], [1.544, 0.855, -7.268], [1.506, 6.222, -7.269], [4.643, 6.222, -7.269], [3.075, 3.55, -7.206], [7.688, 0.886, -7.144], [1.534, 6.21, -5.355], [4.607, 0.885, -5.355], [3.075, 3.551, -5.33], [4.618, 6.208, -5.355], [7.689, 0.887, -5.286], [6.15, 3.558, -5.356], [-1.538, 6.215, -5.394], [1.546, 0.886, -5.354], [0.002, 3.557, -5.356], [3.076, 7.09, -4.723], [6.141, 1.781, -4.724], [4.619, 4.441, -4.725], [-3.066, 7.096, -4.745], [0.011, 1.78, -4.723], [-1.537, 4.451, -4.745], [-0.01, 7.096, -4.745], [3.077, 1.769, -4.725], [1.532, 4.442, -4.725], [3.076, 7.103, -2.836], [6.152, 1.776, -2.836], [4.614, 4.44, -2.836], [-3.076, 7.103, -2.836], [0.0, 1.776, -2.836], [-1.538, 4.44, -2.836], [0.0, 7.103, -2.836], [3.076, 1.776, -2.836], [1.538, 4.44, -2.836], [0.0, 0.0, -2.205], [7.69, 2.664, -2.205], [6.152, 5.327, -2.205], [-1.538, 7.991, -2.205], [1.538, 2.664, -2.205], [0.0, 5.327, -2.205], [1.538, 7.991, -2.205], [4.614, 2.664, -2.205], [3.076, 5.327, -2.205], [0.0, 0.0, -0.312], [7.69, 2.664, -0.312], [6.152, 5.327, -0.312], [-1.538, 7.991, -0.312], [1.538, 2.664, -0.312], [0.0, 5.327, -0.312], [1.538, 7.991, -0.312], [4.614, 2.664, -0.312], [3.076, 5.327, -0.312], [3.076, 7.103, 0.312], [6.152, 1.776, 0.312], [4.614, 4.44, 0.312], [-3.076, 7.103, 0.312], [0.0, 1.776, 0.312], [-1.538, 4.44, 0.312], [0.0, 7.103, 0.312], [3.076, 1.776, 0.312], [1.538, 4.44, 0.312], [3.076, 7.103, 2.199], [6.152, 1.776, 2.199], [4.614, 4.44, 2.199], [-3.076, 7.103, 2.199], [0.0, 1.776, 2.199], [-1.538, 4.44, 2.199], [0.0, 7.103, 2.199], [3.076, 1.776, 2.199], [1.538, 4.44, 2.199], [1.538, 6.215, 2.83], [4.614, 0.888, 2.83], [3.076, 3.552, 2.83], [4.614, 6.215, 2.83], [7.69, 0.888, 2.83], [6.152, 3.552, 2.83], [-1.538, 6.215, 2.83], [1.538, 0.888, 2.83], [0.0, 3.552, 2.83], [1.537, 6.216, 4.722], [4.614, 0.886, 4.731], [3.076, 3.556, 4.738], [4.614, 6.211, 4.726], [7.687, 0.888, 4.725], [6.153, 3.556, 4.738], [-1.536, 6.216, 4.722], [1.542, 0.889, 4.725], [0.0, 3.562, 4.729], [3.073, 7.098, 5.336], [6.148, 1.778, 5.353], [4.614, 4.439, 5.367], [-3.073, 7.098, 5.336], [0.0, 1.783, 5.328], [-1.536, 4.45, 5.362], [0.001, 7.096, 5.348], [3.08, 1.779, 5.352], [1.537, 4.45, 5.361], [0.0, 1.788, 7.205], [3.073, 7.094, 7.22], [-3.071, 7.094, 7.219], [0.001, 7.089, 7.24], [3.081, 1.779, 7.252], [6.148, 1.778, 7.253], [-1.536, 4.457, 7.265], [1.537, 4.458, 7.264], [4.614, 4.436, 7.277], [4.615, 7.994, 7.784], [1.536, 7.978, 7.849], [-1.534, 7.978, 7.847], [-1.532, 2.676, 7.846], [1.533, 2.677, 7.845], [4.614, 2.664, 7.906], [6.147, 5.332, 7.904], [3.082, 5.332, 7.904], [0.001, 5.332, 7.934], [4.613, 7.996, 9.641], [1.537, 7.963, 9.73], [-1.537, 7.963, 9.727], [-1.529, 2.683, 9.731], [1.527, 2.684, 9.728], [3.093, 5.331, 9.828], [6.133, 5.332, 9.83], [4.613, 2.644, 9.874], [-0.002, 5.325, 9.888], [-0.0, 1.761, 10.291], [6.201, 1.74, 10.358], [3.024, 1.74, 10.352], [-3.103, 7.142, 10.368], [3.103, 7.14, 10.37], [-0.001, 7.131, 10.493], [1.564, 4.426, 10.502], [-1.565, 4.426, 10.503], [4.612, 4.433, 10.548], [-0.013, 0.208, 12.258], [2.264, 1.163, 12.512], [6.947, 1.174, 12.534], [6.973, 3.88, 12.806], [2.256, 3.882, 12.811], [-0.006, 7.925, 12.846], [4.613, 2.734, 13.212], [-2.327, 6.492, 13.403], [2.319, 6.493, 13.403], [-0.001, 2.812, 13.51], [-0.009, 5.394, 14.773], [4.604, 5.329, 14.725], [2.471, 1.495, 14.829], [6.773, 1.488, 14.869], [-4.622, 8.06, 15.361], [0.006, 8.004, 15.63], [2.314, 4.069, 15.634], [-2.327, 4.061, 15.635], [-2.367, 6.743, 16.375], [-0.016, 2.688, 16.431], [2.361, 6.755, 16.403], [4.614, 2.716, 16.594], [6.928, 1.377, 17.587], [4.608, 5.406, 17.486], [2.283, 1.375, 17.501], [-0.01, 5.372, 17.526], [-4.604, 8.046, 18.296], [-2.33, 4.051, 18.447], [-0.029, 8.024, 18.458], [2.304, 4.034, 18.458], [4.616, 2.729, 19.446], [2.31, 6.705, 19.369], [-0.034, 2.72, 19.438], [-2.338, 6.682, 19.414], [6.896, 1.402, 20.561], [4.6, 5.365, 20.512], [2.283, 1.372, 20.198], [-0.024, 5.377, 20.466], [2.282, 4.08, 21.288], [0.008, 8.013, 21.282], [-2.322, 4.055, 21.324], [-4.66, 8.019, 21.25]]}, "structure_relaxed_in_r2scan": {"lattice_angstrom": [[9.227, 0.0, 0.0], [-4.614, 7.991, 0.0], [-0.774, 3.153, 35.652]], "species": ["Pd", "Pd", "Pd", "Pd", "Sc", "Sc", "Sc", "Sc", "Pd", "Pd", "Pd", "Pd", "Sc", "Sc", "Sc", "Si", "Si", "Si", "Si", "Si", "Si", "C", "C", "C", "C", "C", "C", "C", "C", "C", "Si", "Si", "Si", "Si", "Si", "Si", "Si", "Si", "Si", "C", "C", "C", "C", "C", "C", "C", "C", "C", "Si", "Si", "Si", "Si", "Si", "Si", "Si", "Si", "Si", "C", "C", "C", "C", "C", "C", "C", "C", "C", "Si", "Si", "Si", "Si", "Si", "Si", "Si", "Si", "Si", "C", "C", "C", "C", "C", "C", "C", "C", "C", "Si", "Si", "Si", "Si", "Si", "Si", "Si", "Si", "Si", "C", "C", "C", "C", "C", "C", "C", "C", "C", "Si", "Si", "Si", "Si", "Si", "Si", "Si", "Si", "Si", "C", "C", "C", "C", "C", "C", "C", "C", "C", "Si", "Si", "Si", "Si", "Si", "Si", "Si", "Si", "Si", "C", "C", "C", "C", "C", "C", "C", "C", "C", "Si", "Si", "Si", "Si", "Si", "Si", "Si", "Si", "Si", "C", "C", "C", "C", "C", "C", "C", "C", "C", "Si", "Si", "Si", "Si", "Si", "Si", "Si", "Si", "Si", "Pd", "Si", "Si", "Pd", "Pd", "Pd", "Sc", "Sc", "Sc", "Sc", "Pd", "Pd", "Pd", "Pd", "Sc", "Sc", "Sc", "Sc", "Pd", "Pd", "Pd", "Pd", "Sc", "Sc", "Sc", "Sc", "Pd", "Pd", "Pd", "Pd", "Sc", "Sc", "Sc", "Sc", "Pd", "Pd", "Pd", "Pd", "Sc", "Sc", "Sc", "Sc"], "cartesian_positions_angstrom": [[3.078, 3.548, -13.5], [0.814, 7.57, -13.283], [-1.549, 3.499, -13.295], [-3.894, 7.568, -13.294], [-1.533, 6.211, -12.793], [5.229, 2.301, -11.954], [0.926, 2.314, -11.941], [3.069, 6.023, -11.953], [7.704, 0.882, -11.819], [3.073, 0.651, -11.668], [0.559, 4.991, -11.67], [5.579, 4.993, -11.687], [-1.544, 4.058, -10.146], [0.32, 7.283, -10.142], [-3.402, 7.282, -10.149], [1.842, 4.258, -9.778], [4.305, 4.261, -9.782], [3.074, 2.129, -9.779], [-0.299, 1.599, -9.626], [6.451, 1.594, -9.628], [3.076, 7.437, -9.628], [0.007, 7.106, -7.931], [-3.084, 7.106, -7.934], [-1.538, 4.429, -7.934], [3.076, 1.79, -7.897], [4.6, 4.43, -7.899], [1.552, 4.431, -7.896], [-0.015, 1.765, -7.78], [3.075, 7.118, -7.78], [6.167, 1.765, -7.78], [-1.538, 6.213, -7.353], [-0.021, 3.572, -7.268], [4.606, 0.857, -7.267], [6.173, 3.571, -7.269], [1.546, 0.857, -7.268], [1.508, 6.222, -7.266], [4.644, 6.221, -7.268], [3.077, 3.55, -7.203], [7.69, 0.886, -7.124], [1.534, 6.208, -5.356], [4.607, 0.887, -5.356], [3.076, 3.551, -5.331], [4.619, 6.208, -5.357], [7.69, 0.887, -5.279], [6.149, 3.557, -5.358], [-1.537, 6.214, -5.39], [1.546, 0.886, -5.357], [0.003, 3.557, -5.357], [3.076, 7.088, -4.721], [6.14, 1.782, -4.721], [4.62, 4.442, -4.725], [-3.064, 7.096, -4.742], [0.012, 1.782, -4.721], [-1.538, 4.452, -4.742], [-0.011, 7.096, -4.742], [3.076, 1.769, -4.725], [1.532, 4.442, -4.725], [3.076, 7.103, -2.836], [6.152, 1.776, -2.836], [4.614, 4.44, -2.836], [-3.076, 7.103, -2.836], [0.0, 1.776, -2.836], [-1.538, 4.44, -2.836], [0.0, 7.103, -2.836], [3.076, 1.776, -2.836], [1.538, 4.44, -2.836], [0.0, 0.0, -2.205], [7.69, 2.664, -2.205], [6.152, 5.327, -2.205], [-1.538, 7.991, -2.205], [1.538, 2.664, -2.205], [0.0, 5.327, -2.205], [1.538, 7.991, -2.205], [4.614, 2.664, -2.205], [3.076, 5.327, -2.205], [0.0, 0.0, -0.312], [7.69, 2.664, -0.312], [6.152, 5.327, -0.312], [-1.538, 7.991, -0.312], [1.538, 2.664, -0.312], [0.0, 5.327, -0.312], [1.538, 7.991, -0.312], [4.614, 2.664, -0.312], [3.076, 5.327, -0.312], [3.076, 7.103, 0.312], [6.152, 1.776, 0.312], [4.614, 4.44, 0.312], [-3.076, 7.103, 0.312], [0.0, 1.776, 0.312], [-1.538, 4.44, 0.312], [0.0, 7.103, 0.312], [3.076, 1.776, 0.312], [1.538, 4.44, 0.312], [3.076, 7.103, 2.199], [6.152, 1.776, 2.199], [4.614, 4.44, 2.199], [-3.076, 7.103, 2.199], [0.0, 1.776, 2.199], [-1.538, 4.44, 2.199], [0.0, 7.103, 2.199], [3.076, 1.776, 2.199], [1.538, 4.44, 2.199], [1.538, 6.215, 2.83], [4.614, 0.888, 2.83], [3.076, 3.552, 2.83], [4.614, 6.215, 2.83], [7.69, 0.888, 2.83], [6.152, 3.552, 2.83], [-1.538, 6.215, 2.83], [1.538, 0.888, 2.83], [0.0, 3.552, 2.83], [1.536, 6.215, 4.723], [4.614, 0.886, 4.733], [3.075, 3.554, 4.738], [4.614, 6.21, 4.728], [7.688, 0.887, 4.727], [6.154, 3.554, 4.739], [-1.535, 6.215, 4.724], [1.541, 0.887, 4.727], [0.001, 3.561, 4.73], [3.072, 7.096, 5.337], [6.15, 1.777, 5.352], [4.614, 4.437, 5.364], [-3.072, 7.096, 5.337], [0.0, 1.783, 5.329], [-1.536, 4.449, 5.362], [0.001, 7.096, 5.351], [3.079, 1.777, 5.352], [1.536, 4.45, 5.362], [-0.0, 1.789, 7.207], [3.072, 7.093, 7.223], [-3.072, 7.093, 7.222], [0.001, 7.091, 7.246], [3.078, 1.776, 7.25], [6.151, 1.775, 7.251], [-1.537, 4.457, 7.269], [1.537, 4.457, 7.268], [4.614, 4.433, 7.276], [4.614, 7.996, 7.781], [1.536, 7.978, 7.857], [-1.536, 7.978, 7.855], [-1.533, 2.676, 7.853], [1.533, 2.676, 7.851], [4.615, 2.656, 7.901], [6.144, 5.33, 7.907], [3.083, 5.33, 7.907], [0.0, 5.332, 7.941], [4.614, 8.001, 9.641], [1.54, 7.966, 9.743], [-1.54, 7.964, 9.739], [-1.53, 2.682, 9.741], [1.53, 2.682, 9.737], [3.094, 5.327, 9.839], [6.134, 5.328, 9.839], [4.616, 2.634, 9.852], [0.0, 5.331, 9.901], [0.001, 1.766, 10.299], [6.199, 1.741, 10.364], [3.032, 1.742, 10.353], [-3.109, 7.136, 10.364], [3.11, 7.134, 10.366], [-0.0, 7.133, 10.509], [1.559, 4.431, 10.52], [-1.558, 4.433, 10.52], [4.614, 4.416, 10.562], [-0.004, 0.189, 12.268], [2.258, 1.184, 12.52], [6.962, 1.185, 12.546], [6.961, 3.878, 12.802], [2.258, 3.882, 12.808], [-0.003, 8.015, 12.844], [4.609, 2.785, 13.238], [-2.314, 6.476, 13.354], [2.31, 6.474, 13.338], [-0.002, 2.846, 13.468], [0.0, 5.382, 14.731], [4.604, 5.36, 14.646], [2.521, 1.491, 14.8], [6.711, 1.488, 14.841], [-4.633, 8.066, 15.336], [-0.004, 7.983, 15.624], [2.304, 4.061, 15.625], [-2.322, 4.054, 15.63], [-2.388, 6.744, 16.345], [-0.017, 2.647, 16.409], [2.371, 6.759, 16.387], [4.608, 2.716, 16.571], [6.913, 1.384, 17.593], [4.6, 5.411, 17.453], [2.272, 1.376, 17.481], [-0.009, 5.358, 17.516], [-4.616, 8.058, 18.306], [-2.347, 4.069, 18.453], [-0.038, 8.003, 18.47], [2.294, 4.046, 18.466], [4.628, 2.738, 19.451], [2.327, 6.717, 19.377], [-0.056, 2.716, 19.431], [-2.351, 6.67, 19.405], [6.899, 1.389, 20.576], [4.609, 5.358, 20.528], [2.28, 1.37, 20.145], [-0.006, 5.375, 20.391], [2.282, 4.086, 21.291], [0.021, 7.993, 21.279], [-2.299, 4.051, 21.343], [-4.654, 8.015, 21.251]]}}, {"contact_face": "(111)", "contact_strains_percent": [0.9, 0.9], "area_angstrom2": 57.4, "formula": "C56Pd21Sc20Si62", "electron_barrier_eV": 1.03, "hole_barrier_eV": 2.11, "interface_energy_J_per_m2": 1.56, "rough_electron_barrier_at_the_opposite_face_eV": 1.81, "k_mesh": [4, 4, 1], "largest_force_eV_per_angstrom": 0.045, "relaxation_settled": true, "thickest_mixed_layer_angstrom": 0.0, "contact_atoms": 41, "contact_atoms_over_3.6_angstrom_from_the_semiconductors": 25, "structure_from_the_learned_potential": {"lattice_angstrom": [[-1.538, 7.991, 0.0], [-6.152, -5.327, 0.0], [1.691, 0.264, 35.046]], "species": ["Pd", "Pd", "Pd", "Sc", "Sc", "Sc", "Pd", "Pd", "Pd", "Sc", "Sc", "Si", "Si", "Si", "Si", "Si", "C", "C", "C", "C", "C", "C", "C", "Si", "Si", "Si", "Si", "Si", "Si", "Si", "C", "C", "C", "C", "C", "C", "C", "Si", "Si", "Si", "Si", "Si", "Si", "Si", "C", "C", "C", "C", "C", "C", "C", "Si", "Si", "Si", "Si", "Si", "Si", "Si", "C", "C", "C", "C", "C", "C", "C", "Si", "Si", "Si", "Si", "Si", "Si", "Si", "C", "C", "C", "C", "C", "C", "C", "Si", "Si", "Si", "Si", "Si", "Si", "Si", "C", "C", "C", "C", "C", "C", "C", "Si", "Si", "Si", "Si", "Si", "Si", "Si", "C", "C", "C", "C", "C", "C", "C", "Si", "Si", "Si", "Si", "Si", "Si", "Si", "C", "C", "C", "C", "C", "C", "C", "Si", "Si", "Si", "Si", "Si", "Si", "Si", "Si", "Pd", "Pd", "Pd", "Sc", "Sc", "Sc", "Pd", "Pd", "Pd", "Sc", "Sc", "Sc", "Pd", "Pd", "Pd", "Sc", "Sc", "Sc", "Pd", "Pd", "Pd", "Sc", "Sc", "Sc", "Pd", "Pd", "Pd", "Sc", "Sc", "Sc"], "cartesian_positions_angstrom": [[-5.794, -1.685, -13.66], [-4.286, 2.658, -13.135], [-1.117, -0.859, -13.084], [-3.565, -2.522, -12.36], [-1.394, 2.017, -12.209], [-6.301, 0.569, -12.093], [-3.518, 0.104, -11.594], [-2.831, 4.491, -11.363], [-6.52, 3.284, -11.161], [-1.394, -0.911, -10.177], [-3.645, 2.177, -10.019], [-4.908, 4.7, -9.791], [-4.718, -0.992, -9.767], [-6.148, -3.206, -9.741], [-1.149, 4.374, -9.746], [-6.289, 1.457, -9.635], [-1.532, -0.893, -7.909], [-4.638, 4.431, -7.917], [-3.092, 1.78, -7.888], [-6.153, -3.527, -7.868], [-1.509, 4.428, -7.859], [-4.609, -0.882, -7.85], [-6.156, 1.747, -7.805], [-1.57, 0.88, -7.306], [-3.071, 3.53, -7.279], [-3.048, -1.759, -7.274], [-1.579, 6.214, -7.237], [-4.582, 0.89, -7.224], [-6.168, 3.548, -7.251], [-6.136, -1.771, -7.184], [-1.534, 0.89, -5.373], [-3.078, 3.56, -5.37], [-6.149, -1.776, -5.319], [-1.543, 6.21, -5.342], [-3.077, -1.78, -5.363], [-4.61, 0.882, -5.335], [-6.153, 3.549, -5.359], [-6.157, -3.56, -4.723], [-1.544, 4.442, -4.719], [-4.606, -0.89, -4.716], [-6.153, 1.769, -4.725], [-1.54, -0.884, -4.734], [-3.069, 1.777, -4.736], [-4.614, 4.441, -4.731], [-6.152, -3.552, -2.836], [-1.538, 4.44, -2.836], [-4.614, -0.888, -2.836], [-6.152, 1.776, -2.836], [-1.538, -0.888, -2.836], [-3.076, 1.776, -2.836], [-4.614, 4.44, -2.836], [-4.614, -2.664, -2.205], [-6.152, 0.0, -2.205], [-3.076, 0.0, -2.205], [-4.614, 2.664, -2.205], [0.0, 0.0, -2.205], [-1.538, 2.664, -2.205], [-3.076, 5.327, -2.205], [-4.614, -2.664, -0.312], [-6.152, 0.0, -0.312], [-3.076, 0.0, -0.312], [-4.614, 2.664, -0.312], [0.0, 0.0, -0.312], [-1.538, 2.664, -0.312], [-3.076, 5.327, -0.312], [-6.152, -3.552, 0.312], [-1.538, 4.44, 0.312], [-4.614, -0.888, 0.312], [-6.152, 1.776, 0.312], [-1.538, -0.888, 0.312], [-3.076, 1.776, 0.312], [-4.614, 4.44, 0.312], [-6.152, -3.552, 2.199], [-1.538, 4.44, 2.199], [-4.614, -0.888, 2.199], [-6.152, 1.776, 2.199], [-1.538, -0.888, 2.199], [-3.076, 1.776, 2.199], [-4.614, 4.44, 2.199], [-1.538, 0.888, 2.83], [-3.076, 3.552, 2.83], [-6.152, -1.776, 2.83], [-1.538, 6.215, 2.83], [-3.076, -1.776, 2.83], [-4.614, 0.888, 2.83], [-6.152, 3.552, 2.83], [-1.531, 0.892, 4.735], [-3.084, 3.552, 4.724], [-6.152, -1.781, 4.733], [-1.536, 6.212, 4.727], [-3.066, -1.773, 4.727], [-4.612, 0.889, 4.73], [-6.155, 3.558, 4.731], [-6.149, -3.55, 5.372], [-1.547, 4.43, 5.339], [-4.607, -0.894, 5.336], [-6.155, 1.783, 5.338], [-1.527, -0.884, 5.351], [-3.072, 1.78, 5.343], [-4.619, 4.446, 5.351], [-4.605, -0.897, 7.225], [-6.157, 1.787, 7.23], [-1.557, 4.426, 7.23], [-3.066, 1.783, 7.236], [-1.523, -0.877, 7.254], [-4.623, 4.449, 7.253], [-6.148, -3.551, 7.3], [-6.158, -0.005, 7.782], [-3.072, 0.009, 7.84], [-4.608, 2.663, 7.842], [-3.084, 5.337, 7.859], [-1.541, 2.661, 7.903], [-4.61, -2.654, 7.91], [-7.68, 2.664, 7.917], [-6.173, -0.014, 9.622], [-3.085, 0.02, 9.72], [-4.606, 2.647, 9.726], [-3.099, 5.344, 9.756], [-1.532, 2.66, 9.858], [-4.601, -2.64, 9.885], [-7.672, 2.655, 9.902], [-1.531, 4.485, 10.333], [-4.647, -0.801, 10.332], [-6.092, 1.706, 10.354], [-4.583, 4.398, 10.436], [-3.1, 1.757, 10.451], [-1.582, -0.885, 10.461], [-6.131, -3.535, 10.559], [-5.643, 0.384, 12.424], [-1.96, 5.18, 12.528], [-2.577, -0.048, 12.527], [-4.462, 3.396, 12.594], [-1.757, 2.579, 12.786], [-4.429, -2.227, 12.81], [-7.366, 2.597, 12.85], [-4.475, 1.232, 14.354], [-3.528, 5.808, 14.47], [-6.125, -3.254, 14.675], [-6.756, -0.453, 14.977], [-5.118, 3.789, 15.223], [-2.075, 0.313, 15.222], [-7.19, 2.11, 16.185], [-2.565, 2.96, 16.119], [-4.263, -1.398, 16.068], [-4.657, 1.184, 17.103], [-6.192, -3.215, 17.227], [-3.123, 5.629, 17.055], [-2.076, 0.284, 18.026], [-5.13, 3.788, 18.092], [-6.761, -0.525, 17.886], [-7.187, 2.05, 19.013], [-2.592, 2.982, 18.98], [-4.144, -1.461, 18.842], [-4.64, 1.194, 20.009], [-6.09, -3.23, 20.025], [-3.147, 5.61, 19.845], [-1.979, 0.41, 20.786], [-5.104, 3.716, 20.934], [-6.79, -0.564, 20.882]]}, "structure_relaxed_in_r2scan": {"lattice_angstrom": [[-1.538, 7.991, 0.0], [-6.152, -5.327, 0.0], [1.705, 0.225, 35.026]], "species": ["Pd", "Pd", "Pd", "Sc", "Sc", "Sc", "Pd", "Pd", "Pd", "Sc", "Sc", "Si", "Si", "Si", "Si", "Si", "C", "C", "C", "C", "C", "C", "C", "Si", "Si", "Si", "Si", "Si", "Si", "Si", "C", "C", "C", "C", "C", "C", "C", "Si", "Si", "Si", "Si", "Si", "Si", "Si", "C", "C", "C", "C", "C", "C", "C", "Si", "Si", "Si", "Si", "Si", "Si", "Si", "C", "C", "C", "C", "C", "C", "C", "Si", "Si", "Si", "Si", "Si", "Si", "Si", "C", "C", "C", "C", "C", "C", "C", "Si", "Si", "Si", "Si", "Si", "Si", "Si", "C", "C", "C", "C", "C", "C", "C", "Si", "Si", "Si", "Si", "Si", "Si", "Si", "C", "C", "C", "C", "C", "C", "C", "Si", "Si", "Si", "Si", "Si", "Si", "Si", "C", "C", "C", "C", "C", "C", "C", "Si", "Si", "Si", "Si", "Si", "Si", "Si", "Si", "Pd", "Pd", "Pd", "Sc", "Sc", "Sc", "Pd", "Pd", "Pd", "Sc", "Sc", "Sc", "Pd", "Pd", "Pd", "Sc", "Sc", "Sc", "Pd", "Pd", "Pd", "Sc", "Sc", "Sc", "Pd", "Pd", "Pd", "Sc", "Sc", "Sc"], "cartesian_positions_angstrom": [[-5.78, -1.658, -13.652], [-4.28, 2.669, -13.151], [-1.19, -0.839, -13.118], [-3.579, -2.478, -12.343], [-1.375, 2.043, -12.21], [-6.355, 0.533, -12.075], [-3.586, 0.128, -11.587], [-2.841, 4.479, -11.359], [-6.45, 3.315, -11.159], [-1.425, -0.861, -10.201], [-3.62, 2.178, -10.018], [-4.872, 4.718, -9.764], [-4.705, -1.038, -9.764], [-6.169, -3.296, -9.727], [-1.162, 4.387, -9.743], [-6.331, 1.521, -9.63], [-1.53, -0.894, -7.912], [-4.632, 4.438, -7.899], [-3.089, 1.778, -7.883], [-6.148, -3.534, -7.861], [-1.501, 4.428, -7.869], [-4.609, -0.886, -7.863], [-6.158, 1.754, -7.803], [-1.567, 0.875, -7.304], [-3.066, 3.529, -7.28], [-3.043, -1.754, -7.267], [-1.577, 6.217, -7.234], [-4.582, 0.891, -7.234], [-6.161, 3.55, -7.241], [-6.135, -1.773, -7.188], [-1.534, 0.888, -5.368], [-3.077, 3.56, -5.366], [-6.148, -1.776, -5.32], [-1.544, 6.207, -5.338], [-3.077, -1.777, -5.357], [-4.611, 0.88, -5.338], [-6.151, 3.548, -5.35], [-6.156, -3.561, -4.725], [-1.544, 4.44, -4.721], [-4.606, -0.889, -4.718], [-6.152, 1.768, -4.727], [-1.54, -0.884, -4.732], [-3.069, 1.775, -4.738], [-4.613, 4.442, -4.731], [-6.152, -3.552, -2.836], [-1.538, 4.44, -2.836], [-4.614, -0.888, -2.836], [-6.152, 1.776, -2.836], [-1.538, -0.888, -2.836], [-3.076, 1.776, -2.836], [-4.614, 4.44, -2.836], [-4.614, -2.664, -2.205], [-6.152, 0.0, -2.205], [-3.076, 0.0, -2.205], [-4.614, 2.664, -2.205], [0.0, 0.0, -2.205], [-1.538, 2.664, -2.205], [-3.076, 5.327, -2.205], [-4.614, -2.664, -0.312], [-6.152, 0.0, -0.312], [-3.076, 0.0, -0.312], [-4.614, 2.664, -0.312], [0.0, 0.0, -0.312], [-1.538, 2.664, -0.312], [-3.076, 5.327, -0.312], [-6.152, -3.552, 0.312], [-1.538, 4.44, 0.312], [-4.614, -0.888, 0.312], [-6.152, 1.776, 0.312], [-1.538, -0.888, 0.312], [-3.076, 1.776, 0.312], [-4.614, 4.44, 0.312], [-6.152, -3.552, 2.199], [-1.538, 4.44, 2.199], [-4.614, -0.888, 2.199], [-6.152, 1.776, 2.199], [-1.538, -0.888, 2.199], [-3.076, 1.776, 2.199], [-4.614, 4.44, 2.199], [-1.538, 0.888, 2.83], [-3.076, 3.552, 2.83], [-6.152, -1.776, 2.83], [-1.538, 6.215, 2.83], [-3.076, -1.776, 2.83], [-4.614, 0.888, 2.83], [-6.152, 3.552, 2.83], [-1.536, 0.889, 4.733], [-3.086, 3.551, 4.722], [-6.158, -1.782, 4.731], [-1.54, 6.213, 4.726], [-3.071, -1.775, 4.728], [-4.616, 0.887, 4.73], [-6.156, 3.556, 4.731], [-6.152, -3.554, 5.368], [-1.551, 4.432, 5.341], [-4.614, -0.896, 5.338], [-6.157, 1.781, 5.344], [-1.531, -0.885, 5.354], [-3.075, 1.778, 5.344], [-4.62, 4.443, 5.353], [-4.616, -0.9, 7.22], [-6.158, 1.781, 7.233], [-1.561, 4.429, 7.227], [-3.071, 1.78, 7.231], [-1.529, -0.88, 7.254], [-4.624, 4.442, 7.253], [-6.151, -3.554, 7.292], [-6.166, -0.01, 7.8], [-3.084, 0.003, 7.835], [-4.609, 2.657, 7.857], [-3.089, 5.335, 7.872], [-1.544, 2.663, 7.897], [-4.613, -2.657, 7.908], [-7.682, 2.659, 7.921], [-6.188, -0.024, 9.642], [-3.096, 0.008, 9.705], [-4.605, 2.64, 9.744], [-3.107, 5.339, 9.768], [-1.538, 2.666, 9.823], [-4.609, -2.647, 9.864], [-7.673, 2.651, 9.897], [-1.552, 4.471, 10.366], [-4.654, -0.811, 10.346], [-6.089, 1.698, 10.366], [-4.6, 4.399, 10.454], [-3.082, 1.743, 10.44], [-1.59, -0.885, 10.457], [-6.153, -3.528, 10.532], [-5.595, 0.446, 12.457], [-1.862, 5.171, 12.607], [-2.607, -0.016, 12.48], [-4.469, 3.492, 12.632], [-1.787, 2.582, 12.801], [-4.397, -2.195, 12.862], [-7.404, 2.646, 12.815], [-4.425, 1.269, 14.336], [-3.579, 5.816, 14.424], [-6.122, -3.278, 14.667], [-6.71, -0.45, 15.004], [-5.143, 3.791, 15.241], [-2.06, 0.295, 15.211], [-7.167, 2.089, 16.212], [-2.533, 2.954, 16.091], [-4.278, -1.398, 16.073], [-4.618, 1.212, 17.1], [-6.183, -3.22, 17.238], [-3.108, 5.61, 17.029], [-2.018, 0.276, 18.006], [-5.109, 3.816, 18.072], [-6.732, -0.535, 17.838], [-7.15, 2.025, 19.007], [-2.569, 2.976, 18.973], [-4.126, -1.441, 18.814], [-4.608, 1.181, 20.009], [-6.059, -3.247, 20.01], [-3.095, 5.616, 19.84], [-1.969, 0.414, 20.764], [-5.082, 3.711, 20.907], [-6.772, -0.592, 20.867]]}}], "notes_on_the_results": {"notes": ["the search could add or remove atoms at the chemical potentials given, as if from a reservoir, and the interface energy includes what that gained; had the two crystals been their only source, with pure elements left over, the same cells would give 1.99 J/m², or less if those elements reacted in turn"]}, "run_times": ["structure search with the learned potential PET-MAD, 2 runs (159 to 207 atoms): 683 to 867 s each on 16 vCPUs (AMD EPYC).", "r²SCAN relaxation in our DFT code, 2 runs (159 to 207 atoms): 193 to 214 s each on 16 vCPUs (AMD EPYC).", "r²SCAN single point in our DFT code (207 atoms): 1,201 s on 16 vCPUs (AMD EPYC).", "r²SCAN single point in our DFT code (159 atoms): 266 s on 16 vCPUs (AMD EPYC)."]}